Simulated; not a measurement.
{"formula": "ZnCoF6", "space_group": "R-3", "property": "Bader charges", "method": {"name": "r²SCAN+U (U = 2.3 eV on Co), with Bader's analysis of the density", "program": "our DFT code", "known_error": "In our tests on over 100 crystals, our DFT code's and VASP's mean charges of an element differed by 0.01 e in the median, and by about 0.3 e at most, in perchlorates, where our DFT code's match a calculation with all the electrons."}, "notes": ["A Bader charge is not an oxidation state: in a salt it's usually smaller, and in an alloy it also counts how the atoms share the space.", "Our own script averages the atoms' charges, and gives any maximum of the density on a bond between two like atoms of a non-metal or metalloid to those atoms.", "The remaining notes are on the crystal's structure and ground state.", "In our tests on five chlorides and bromides, the gap in r²SCAN with a U was up to 1.5 eV too narrow. We have tested no fluoride, whose gap may be several eV too narrow.", "r²SCAN+U can choose the wrong magnetic order, or give one to a crystal that really has none."], "values": {"mean_charges_e": {"Zn": 1.6, "Co": 2.02, "F": -0.6}, "mean_basin_volumes_Å3": {"Zn": 8.3, "Co": 6.2, "F": 12.6}}, "structure": {"cell": {"a": 4.887, "c": 13.047}, "sites": [["Zn", "3a", 0, 0, 0], ["Co", "3b", 0, 0, 0.5], ["F", "18f", 0.0201, 0.3097, 0.5787]], "relaxed_in": "r²SCAN+U (U = 2.3 eV on Co)", "starting_structure": "a calculated one from the Materials Project"}, "ground_state": {"method": "r²SCAN+U", "program": "our DFT code", "energy_above_hull_meV_per_atom": 0, "magnetic_order": "antiferromagnetic"}, "run_times": {"this_property": ["Our DFT code, r²SCAN+U single point with Bader charges (16 atoms, 256 k-points, spin-polarised): 14 s on 16 vCPUs (AMD EPYC)."]}}